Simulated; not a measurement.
{"property": "adsorption energy", "adsorbate": "Si(NCO)4", "adsorbate_name": "tetrakis(isocyanato)silane", "adsorbate_formula": "C4N4O4Si", "surface": "bare Cu(111)", "series": ["Adsorption of the compounds SiX4 on bare Cu(111), changing the ligands", "Adsorption of Si(NCO)4 on the metals, nitrides and oxides that meet in selective deposition, changing the surface"], "definition": "The energy of the slab with one adsorbate, less those of the relaxed clean slab and the free adsorbate, so that a negative one means binding. It has no zero-point, thermal or spin–orbit term.", "method": "Plane-wave PAW DFT in our DFT code, with a dipole correction and Gaussian smearing of 0.2 eV, extrapolated to none. r²SCAN+rVV10 relaxed the slabs at a cutoff of 570 eV with a shifted 2×2 mesh, and their energies are single points with a shifted 4×4 mesh. rev-vdW-DF2 and vdW-DF2 each relaxed the lowest structure and its references again, with no search of its own (so a looser form may be lower in it) and with the slab scaled to its own lattice, at 510 eV (570 for vdW-DF2). VASP 6.6.1 repeated the main single points at 600 eV, from two starts of the spins and with a free moment. Its slabs had real-space projectors, and each of their starts began with a rough run in RPBE. The free adsorbate is in a box, at Γ with 0.01 eV of smearing, relaxed from a conformer that the learned potential OrbMol chose. Our DFT code's cutoffs are the middle of a smooth edge, and its single points have its search for lower electronic states. The slab's runs have no spin.", "slab": "The slab was cut from the bulk crystal, with 4 atomic layers. The lowest 2 are held at the bulk's places. Its cell has 64 Cu, and one adsorbate on one side, which is 1.14 per nm².", "search": "The learned potential PET-MAD with D3 and another learned potential proposed poses from 240 starts and 64 further moves. DFT took a few steps in 10 trials, and went on to relax 4. The search was for the whole molecule, and didn't look for its reactions, whose products may lie much lower. Starts were put in contact, so a barrier may lie between the gas and a structure here.", "known_errors": "Against 16 measured energies of NH₃ and small organic molecules on Cu, Ag, Au and Pt, r²SCAN+rVV10 failed our check. It missed them by 0.22 eV on average (31% of their mean), always binding too strongly, and changes between like cases by 0.22 eV (42%). The other methods' errors in the energies were 11% in rev-vdW-DF2, 34% in vdW-DF2 and 55% in RPBE (4 cases). None of those adsorbates had Si. Against the RPA on its own structures, on Cu, Ru, Mo and TiN, r²SCAN+rVV10 bound molecules more strongly by 0.42 eV on average (44%, in 38 cases), and atoms and radicals by 0.45 eV (12%, in 17). rev-vdW-DF2 did so by 21% and 13%. In 70 random cases, two searches that were at least as thorough as this one differed by over 0.05 eV in five (by up to 1.2 eV, or about 50%), and in a sixth only one of them found a minimum with the molecule whole. So a lower structure is missed in a few per cent or more. In 25 cases, 1.3 to 2 times the area moved the energy by 0.02 eV on average (1%), and 0.19 at most. On ten metallic faces two more held layers moved CO's and O's energies by 0.06 eV on average (2%), and by 0.13 at most.", "adsorption_energy_eV": {"r²SCAN+rVV10": -0.8, "rev-vdW-DF2": -0.56, "vdW-DF2": -0.54, "r²SCAN+rVV10 in VASP": -0.82}, "agreement": "The 3 functionals agree on the sign. They span 0.26 eV, or 32% of r²SCAN+rVV10's value.", "log10_of_the_desorption_rate_per_s": {"about": "Only an estimate, which takes the binding energy for the barrier. Its prefactor of 1e16 per second is assumed, and could be off by two or three powers of ten. Each 0.1 eV of error in the energy is about another, and r²SCAN+rVV10 mostly binds too strongly, so the true rate is probably higher, and may lie outside the range. A reaction may come first.", "150 °C": {"r²SCAN+rVV10": 6, "range_over_the_functionals": [6, 10]}, "300 °C": {"r²SCAN+rVV10": 9, "range_over_the_functionals": [9, 11]}}, "in_r²SCAN+rVV10": {"geometry": {"about": "A bond here is a distance within 0.4 Å of the sum of two covalent radii, or 0.3 Å with H.", "binding": "No atom of it is within bonding distance of the surface, and it has no ordinary hydrogen bond.", "pair_that_comes_nearest_to_a_bond_ang": {"adsorbate N to surface Cu": 3.0}, "height_of_its_lowest_N_over_the_outermost_Cu_ang": 3.01, "largest_move_in_the_slab_but_for_H_ang": {"Cu": 0.02}, "shortest_distance_to_its_periodic_images_ang": 4.01}, "parts_of_the_energy_eV": {"straining_the_slab": 0.0, "straining_the_adsorbate": 0.01, "between_its_periodic_images_without_the_slab": -0.04, "joining_the_two_in_those_shapes": -0.77}, "rVV10's_term_within_the_whole_eV": -0.56, "bader_charges_e": {"net_on_the_adsorbate's_atoms": -0.1}, "dipole_of_the_free_adsorbate_debye": 0.15, "work_function_clean_and_covered_eV": [4.93, 4.58], "d_band_centre_of_the_clean_site_from_the_fermi_level_eV": {"Cu": -2.6}, "other_relaxed_structures": [{"binding": "1 of its C is bonded to 1 Cu of the surface; 1 of its N is bonded to 2 Cu of the surface; 1 of its N is bonded to 1 Cu of the surface.", "closest_bonds": ["adsorbate C (which had bonds to 1 N and 1 O) to surface Cu, 1.95 Å", "adsorbate N (which had bonds to 1 C and 1 Si) to surface Cu, 2.05 Å"], "energy_from_the_same_zero_eV": -0.72}], "structure": {"about": "In Å, from the slab's nearest atom, with z along the outward normal.", "cell_ang": [[10.07, 0.0, 0.0], [-5.035, 8.721, 0.0], [0.0, 0.0, 27.0]], "adsorbate": ["Si 1.27 0.73 3.61", "O 3.95 -2.12 3.12", "C 3.24 -1.19 3.10", "N 2.54 -0.22 3.03", "O -2.52 -0.23 3.15", "C -1.37 -0.03 3.11", "N -0.18 0.14 2.99", "O 2.42 4.48 3.10", "C 1.98 3.41 3.10", "N 1.48 2.31 3.06", "O 2.02 1.04 7.49", "C 1.64 0.88 6.40", "N 1.21 0.69 5.29"], "nearest_atoms_of_the_slab": ["Cu 0.00 0.00 0.00", "Cu 2.52 0.00 0.00", "Cu 1.26 2.18 -0.01", "Cu 2.52 4.37 -0.02", "Cu 3.78 -2.19 -0.02", "Cu -2.52 0.00 -0.02", "Cu -1.26 2.18 -0.02", "Cu -1.26 -2.18 -0.02", "Cu 5.04 0.00 -0.02", "Cu 3.78 2.18 -0.02", "Cu 0.00 4.36 -0.02", "Cu 1.26 -2.18 -0.02"]}}, "as_the_other_functionals_relaxed_it": {"rev-vdW-DF2": {"lattice_longer_by_percent": 1.3, "distance_from_its_N_to_Cu_ang": 3.21}, "vdW-DF2": {"lattice_longer_by_percent": 5.4, "distance_from_its_O_to_Cu_ang": 3.34}}, "orbital_levels_from_the_vacuum_eV": {"about": "An empty level within 1.2 eV of the vacuum is left out.", "r²SCAN+rVV10": {"free_adsorbate": {"highest_filled": -8.03, "lowest_empty": -1.23}}}, "runs_below": "They are those on the slab with its adsorbate, and any that ran out of memory. The references' had like inputs, and are left out with their warnings. The first steps were stopped after six on purpose, which our DFT code can call a failure.", "run_times": ["relaxations with a learned potential, and not DFT (77 atoms): 58 s on one shared H100.", "search for poses with the learned potential PET-MAD-S 1.6.0 and D3 (77 atoms): 1,394 s on 16 vCPUs (AMD EPYC).", "r²SCAN+rVV10 first steps from several poses in our DFT code, 3 runs (77 atoms): 686 to 842 s each on 8 vCPUs (AMD EPYC, Intel Xeon).", "r²SCAN+rVV10 relaxation in our DFT code, 4 runs (77 atoms): 580 to 697 s each on 8 vCPUs (AMD EPYC, Intel Xeon).", "r²SCAN+rVV10 single point in our DFT code, 2 runs (77 atoms): 383 to 566 s each on 16 vCPUs (AMD EPYC, Intel Xeon).", "rev-vdW-DF2 relaxation in our DFT code (77 atoms): 619 s on 8 vCPUs (AMD EPYC).", "rev-vdW-DF2 single point in our DFT code (77 atoms): 130 s on 16 vCPUs (AMD EPYC).", "vdW-DF2 relaxation in our DFT code (77 atoms): 347 s on 8 vCPUs (AMD EPYC).", "vdW-DF2 single point in our DFT code (77 atoms): 143 s on 16 vCPUs (AMD EPYC)."]}